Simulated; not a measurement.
{"material": "amorphous SiO₂/largely crystalline HfO₂ with an oxide layer of 50% Gd and 50% Yb", "family": "dipole layers between amorphous silica and largely crystalline hafnia", "design": {"dopant": "Gd", "codopant": "Yb", "share": 50}, "added_cations_1e14_per_cm2": {"Gd": 3.63, "Yb": 3.63}, "method": "Learned potentials made this structure. NEP89 quenched the two films, and PET-MAD relaxed them, and then, with every mass set to 25 u, melted the middle of the stack at 5000 K, held it at 3200 K for 4.5 ps, cooled it to 1400 K in 9 ps and then to 100 K, and relaxed it. r²SCAN in VASP at 420 eV (PAW, Γ point, dipole correction) then relaxed it for up to 12 steps, towards 0.12 eV/Å. Atoms tagged 0 stayed where the potentials put them, and those tagged 2 moved as one body. A threshold shift is the vacuum step of a blank, which is the same stack with a layer of HfO₂, less this stack's. The learned potential is poor for open 4f shells, so it melted Y in place of Gd, and only the DFT relaxation tells the two apart. There Gd is trivalent, with its 4f electrons held in the core, so their levels are left out of the gap. The learned potential is poor for open 4f shells, so it melted Lu in place of Yb, and only the DFT relaxation tells the two apart. There Yb is trivalent, with its 4f electrons held in the core, so their levels are left out of the gap. Our DFT code has no PAW file of Eu, Gd or Yb with 4f in the core, so VASP calculated these cells. The undoped ones are our DFT code's.", "check_against_measurements": "This method missed its check: for six elements, differences between mean shifts were 0.32 V off, where 0.25 was allowed and predicting no change gives 0.44. That supports a large change's direction, and not its size. The other quantities are unchecked. Measured with Gd alone, in other stacks: about −0.35 V from a cap of unknown dose, though +0.11 V without the gate's silicon overlayer (Caraveo-Frescas et al., Applied Physics Letters, 2012). No measured shift was compared for Yb.", "limits": "There is no silicon channel, gate metal or fixed charge, and the layer was put at the interface by hand. The potentials have no explicit long-range electrostatics. PET-MAD's energies favour large dipoles more than r²SCAN's do, so it probably exaggerates differences between layers. The slab's free faces can set its gap. The melt's height is fixed by an assumed volume for each oxide, which the added thickness mostly repeats.", "note": "This is one small glass. Its step scatters from glass to glass by 0.6 to 1.2 V, depending on the layer, so only the mean of many is a prediction. A state's shares are of its weight inside VASP's PAW spheres, and another division would give other shares.", "zero_of_the_shifts": "The blank only adds HfO₂ to HfO₂, which should shift nothing, yet its vacuum step lies 0.26 ± 0.05 V from that of the stack with no layer, for an unknown cause. So the zero of these shifts is unsure by about that much, and those from the blank were mostly more negative than the measured ones.", "threshold_shift_of_all_cells_V": {"mean": -0.424, "standard_error": 0.083, "cells": 128, "mean_from_the_stack_with_no_layer": -0.159}, "r2SCAN": {"vacuum_step_hafnia_less_silica_eV": 0.121, "slab_gap_eV": 3.566, "highest_filled_state_shares": {"O": 0.94, "Si": 0.0, "Hf": 0.06, "Gd": 0.0, "Yb": 0.0}, "lowest_empty_state_shares": {"O": 0.23, "Si": 0.03, "Hf": 0.54, "Gd": 0.12, "Yb": 0.08}, "threshold_shift_V": -1.504, "largest_force_left_eV_per_angstrom": 0.156, "dopants": {"Gd": {"effective_coordination_number": 5.06, "oxygen_bond_angstrom": 2.273, "share_of_its_oxygens_on_Si": 0.47, "share_of_its_oxygens_on_Hf": 0.59}, "Yb": {"effective_coordination_number": 5.29, "oxygen_bond_angstrom": 2.195, "share_of_its_oxygens_on_Si": 0.53, "share_of_its_oxygens_on_Hf": 0.53}}, "Si_O_Si_bridges": 41, "oxygens_on_one_Si": 14, "O_O_bonds": 0}, "structure_from_the_learned_potentials": {"cell_angstrom": [10.5, 10.5, 29.0], "elements": "O O O O O O O O Si O Si O O O Si O Si O O Si O Si O O Si Si Si O O O Si O O O Si O Si O O O Si O O O O O O O O Si Si Si Si O Si O O O O Si O O Si O Si O Si O O O Si Si Hf O O Hf Hf O O O O Hf O O O O O Hf O Hf O O O O Hf O O Hf O Hf O Hf O O O O O O Hf O O O O Hf Hf Hf O Hf O O Hf O O O Hf O Hf O O O Hf Hf O O Hf O Hf O O O Hf O Hf O O O O Gd Yb O O O Yb Gd O O O O O Gd O Yb Yb Gd", "tags": "00101010110110110010100000011110010101010110100010100010111100111010101121212222121221211112112121121212221122221211212211212212212211211112121111111111111111111111", "positions_angstrom": [[5.346, 7.885, 5.44], [6.791, 5.822, 5.841], [4.413, 1.645, 11.91], [0.037, 2.566, 6.656], [10.316, 5.099, 14.358], [3.437, 4.273, 8.075], [1.708, 1.687, 12.469], [1.665, 0.792, 5.688], [4.089, 8.031, 11.674], [6.083, 0.528, 10.112], [1.586, 2.216, 6.45], [7.31, 5.111, 9.897], [9.176, 10.448, 12.563], [2.336, 8.826, 7.187], [7.188, 10.192, 9.251], [2.07, 3.176, 10.224], [7.77, 0.373, 6.289], [4.191, 5.452, 5.817], [1.256, 2.353, 15.006], [1.474, 7.513, 7.663], [8.497, 4.032, 11.995], [8.383, 5.905, 6.11], [7.542, 0.557, 7.884], [5.347, 9.317, 7.637], [9.937, 8.491, 5.9], [5.214, 8.133, 8.751], [2.143, 9.734, 5.826], [0.554, 3.983, 12.006], [4.372, 7.776, 10.051], [5.321, 8.653, 12.462], [9.651, 0.286, 11.069], [5.153, 6.782, 7.836], [8.458, 3.424, 7.976], [2.944, 4.109, 12.677], [2.932, 2.97, 8.89], [3.573, 6.66, 12.446], [5.375, 6.476, 6.239], [5.189, 3.052, 14.222], [8.534, 5.994, 7.736], [2.748, 8.974, 11.435], [9.028, 3.075, 6.478], [3.523, 1.107, 14.284], [9.816, 4.505, 9.798], [8.937, 9.77, 5.99], [0.65, 7.494, 11.685], [9.098, 7.178, 5.364], [3.725, 9.862, 5.384], [1.899, 6.135, 6.883], [0.511, 9.924, 10.669], [8.52, 4.809, 8.846], [7.007, 4.394, 11.327], [2.922, 4.879, 6.644], [5.168, 9.394, 6.008], [10.449, 7.977, 7.355], [4.847, 1.649, 13.482], [0.84, 8.941, 5.121], [6.717, 8.624, 9.34], [2.954, 5.335, 15.458], [8.586, 10.243, 10.018], [1.983, 3.142, 11.841], [6.382, 10.398, 5.575], [2.355, 1.893, 7.837], [1.375, 8.526, 10.664], [4.326, 2.308, 9.387], [1.933, 1.202, 14.009], [8.192, 1.866, 5.781], [5.293, 1.838, 10.56], [2.261, 3.598, 5.852], [1.59, 7.64, 9.292], [8.988, 4.465, 5.626], [6.983, 4.492, 16.905], [9.781, 3.522, 11.094], [3.977, 2.37, 23.454], [4.279, 6.496, 19.227], [2.688, 4.123, 23.824], [8.06, 8.381, 16.546], [1.312, 4.122, 22.354], [0.189, 9.372, 22.057], [7.969, 5.865, 21.863], [7.964, 9.367, 21.862], [6.696, 4.247, 20.25], [3.974, 9.37, 23.454], [9.934, 7.074, 16.933], [5.442, 5.871, 22.056], [5.128, 7.62, 23.875], [4.133, 9.682, 19.388], [2.716, 9.37, 21.871], [7.54, 2.519, 19.673], [3.218, 4.438, 18.227], [0.26, 2.456, 19.625], [1.34, 4.118, 20.21], [7.934, 7.619, 23.815], [6.807, 0.626, 20.17], [8.658, 7.705, 12.935], [1.311, 7.623, 22.355], [1.591, 9.511, 17.721], [2.683, 0.62, 23.825], [8.285, 9.705, 19.716], [7.23, 7.253, 15.15], [3.979, 5.87, 23.452], [0.525, 4.284, 16.816], [6.563, 4.122, 22.349], [4.928, 7.736, 17.055], [10.374, 7.623, 23.879], [5.13, 4.121, 23.876], [2.686, 7.623, 23.827], [7.055, 9.106, 18.269], [3.669, 1.452, 17.494], [9.222, 9.37, 23.446], [2.719, 5.874, 21.87], [0.192, 2.373, 22.058], [5.438, 9.372, 22.059], [8.02, 4.251, 15.632], [9.224, 2.371, 23.447], [9.966, 3.423, 15.48], [5.301, 8.243, 18.932], [5.125, 0.622, 23.878], [2.705, 0.299, 18.742], [7.932, 0.623, 23.811], [10.372, 0.621, 23.875], [4.045, 5.99, 17.141], [9.148, 3.852, 19.534], [7.935, 4.124, 23.824], [6.702, 7.435, 20.234], [6.555, 0.622, 22.346], [7.966, 2.379, 21.863], [0.939, 6.15, 15.981], [0.195, 5.873, 22.062], [10.377, 4.12, 23.877], [1.394, 0.84, 20.212], [1.309, 0.622, 22.353], [9.224, 5.869, 23.449], [9.156, 1.164, 19.536], [7.018, 9.91, 15.743], [6.558, 7.622, 22.345], [9.028, 1.684, 15.834], [2.51, 5.728, 19.748], [5.529, 4.88, 16.253], [1.435, 7.4, 20.149], [2.717, 2.368, 21.872], [8.073, 5.851, 19.797], [5.44, 2.372, 22.058], [0.412, 7.997, 18.502], [9.527, 9.518, 18.032], [6.331, 3.0, 10.973], [9.817, 1.932, 10.837], [1.95, 6.669, 17.706], [8.194, 5.896, 13.814], [2.541, 3.04, 16.829], [9.242, 7.557, 19.666], [6.195, 0.814, 13.726], [1.184, 10.366, 14.409], [1.533, 5.988, 12.819], [6.854, 1.478, 15.777], [1.21, 7.321, 14.411], [6.342, 5.252, 12.517], [0.996, 1.886, 17.849], [9.432, 9.163, 15.302], [7.444, 5.706, 17.872], [0.093, 0.174, 16.405], [6.936, 2.995, 17.654], [4.541, 5.018, 13.824], [10.418, 8.83, 13.435], [7.108, 9.202, 13.545]]}, "structure_after_r2SCAN": {"cell_angstrom": [10.5, 10.5, 29.0], "elements": "O O O O O O O O Si O Si O O O Si O Si O O Si O Si O O Si Si Si O O O Si O O O Si O Si O O O Si O O O O O O O O Si Si Si Si O Si O O O O Si O O Si O Si O Si O O O Si Si Hf O O Hf Hf O O O O Hf O O O O O Hf O Hf O O O O Hf O O Hf O Hf O Hf O O O O O O Hf O O O O Hf Hf Hf O Hf O O Hf O O O Hf O Hf O O O Hf Hf O O Hf O Hf O O O Hf O Hf O O O O Gd Yb O O O Yb Gd O O O O O Gd O Yb Yb Gd", "tags": "00101010110110110010100000011110010101010110100010100010111100111010101121212222121221211112112121121212221122221211212211212212212211211112121111111111111111111111", "positions_angstrom": [[5.346, 7.885, 5.44], [6.791, 5.822, 5.841], [4.389, 1.64, 11.87], [0.037, 2.566, 6.656], [10.31, 5.132, 14.286], [3.437, 4.273, 8.075], [1.694, 1.676, 12.41], [1.665, 0.792, 5.688], [4.103, 8.022, 11.682], [6.041, 0.462, 10.08], [1.586, 2.216, 6.45], [7.298, 5.073, 9.884], [9.231, 10.529, 12.545], [2.336, 8.826, 7.187], [7.197, 10.171, 9.247], [2.083, 3.214, 10.216], [7.77, 0.373, 6.289], [4.191, 5.452, 5.817], [1.207, 2.383, 14.927], [1.474, 7.513, 7.663], [8.503, 3.976, 11.951], [8.383, 5.905, 6.11], [7.542, 0.557, 7.884], [5.347, 9.317, 7.637], [9.937, 8.491, 5.9], [5.214, 8.133, 8.751], [2.143, 9.734, 5.826], [0.564, 3.988, 11.989], [4.391, 7.77, 10.055], [5.332, 8.664, 12.446], [9.681, 0.309, 11.038], [5.153, 6.782, 7.836], [8.458, 3.424, 7.976], [2.959, 4.096, 12.678], [2.932, 2.97, 8.89], [3.605, 6.652, 12.458], [5.375, 6.476, 6.239], [5.123, 3.028, 14.211], [8.534, 5.994, 7.736], [2.758, 8.957, 11.427], [9.028, 3.075, 6.478], [3.473, 1.079, 14.234], [9.836, 4.53, 9.775], [8.937, 9.77, 5.99], [0.681, 7.459, 11.678], [9.098, 7.178, 5.364], [3.725, 9.862, 5.384], [1.899, 6.135, 6.883], [0.516, 9.896, 10.651], [8.52, 4.809, 8.846], [7.004, 4.317, 11.298], [2.922, 4.879, 6.644], [5.168, 9.394, 6.008], [10.449, 7.977, 7.355], [4.797, 1.63, 13.449], [0.84, 8.941, 5.121], [6.745, 8.594, 9.297], [2.892, 5.385, 15.367], [8.588, 10.261, 10.016], [1.994, 3.147, 11.832], [6.382, 10.398, 5.575], [2.355, 1.893, 7.837], [1.388, 8.502, 10.662], [4.328, 2.296, 9.361], [1.886, 1.209, 13.962], [8.192, 1.866, 5.781], [5.285, 1.792, 10.528], [2.261, 3.598, 5.852], [1.605, 7.624, 9.282], [8.988, 4.465, 5.626], [6.938, 4.599, 16.815], [9.809, 3.523, 11.057], [3.953, 2.412, 23.344], [4.215, 6.564, 19.12], [2.664, 4.165, 23.714], [8.019, 8.41, 16.526], [1.287, 4.164, 22.244], [0.165, 9.415, 21.947], [7.945, 5.908, 21.753], [7.939, 9.409, 21.752], [6.676, 4.301, 20.155], [3.95, 9.412, 23.344], [9.896, 7.126, 16.866], [5.418, 5.913, 21.946], [5.104, 7.662, 23.765], [4.082, 9.754, 19.254], [2.691, 9.413, 21.761], [7.522, 2.587, 19.589], [3.196, 4.504, 18.118], [0.222, 2.495, 19.558], [1.311, 4.156, 20.108], [7.909, 7.661, 23.705], [6.793, 0.683, 20.074], [8.661, 7.75, 12.817], [1.286, 7.665, 22.245], [1.527, 9.566, 17.682], [2.658, 0.663, 23.715], [8.249, 9.774, 19.635], [7.225, 7.323, 15.064], [3.955, 5.912, 23.342], [0.477, 4.316, 16.738], [6.538, 4.164, 22.239], [4.905, 7.788, 16.98], [10.35, 7.665, 23.769], [5.106, 4.163, 23.766], [2.661, 7.665, 23.717], [7.015, 9.108, 18.239], [3.64, 1.494, 17.364], [9.198, 9.412, 23.336], [2.695, 5.916, 21.76], [0.168, 2.415, 21.948], [5.414, 9.415, 21.949], [8.012, 4.353, 15.577], [9.2, 2.414, 23.337], [9.915, 3.473, 15.4], [5.243, 8.297, 18.854], [5.101, 0.664, 23.768], [2.656, 0.376, 18.639], [7.908, 0.665, 23.701], [10.348, 0.664, 23.765], [3.977, 6.077, 17.06], [9.115, 3.891, 19.438], [7.911, 4.166, 23.714], [6.633, 7.445, 20.145], [6.531, 0.664, 22.236], [7.942, 2.422, 21.753], [0.877, 6.187, 15.937], [0.17, 5.916, 21.952], [10.352, 4.162, 23.767], [1.35, 0.878, 20.123], [1.285, 0.664, 22.243], [9.2, 5.912, 23.339], [9.123, 1.214, 19.392], [7.015, 9.97, 15.779], [6.534, 7.664, 22.235], [8.951, 1.774, 15.774], [2.472, 5.764, 19.662], [5.487, 4.98, 16.127], [1.386, 7.418, 20.052], [2.693, 2.41, 21.762], [8.012, 5.927, 19.713], [5.415, 2.415, 21.948], [0.372, 8.044, 18.431], [9.458, 9.534, 17.943], [6.373, 2.913, 10.917], [9.874, 1.944, 10.748], [1.911, 6.722, 17.616], [8.171, 5.942, 13.712], [2.518, 3.094, 16.739], [9.199, 7.606, 19.579], [6.15, 0.814, 13.691], [1.136, 10.376, 14.362], [1.562, 5.981, 12.851], [6.74, 1.544, 15.771], [1.163, 7.358, 14.384], [6.313, 5.162, 12.479], [1.008, 1.948, 17.798], [9.356, 9.174, 15.209], [7.393, 5.825, 17.773], [0.008, 0.227, 16.344], [6.88, 3.122, 17.59], [4.552, 5.017, 13.847], [10.405, 8.843, 13.386], [7.126, 9.238, 13.563]]}, "run_times": ["melt and quench of 2 cells with the learned potential PET-MAD, 64 runs (164 atoms): 2,868 to 4,470 s each on 4 vCPUs (AMD EPYC, Intel Xeon).", "r²SCAN relaxation in VASP, 128 runs (164 atoms): 917 to 5,126 s each on 16 vCPUs (AMD EPYC, Intel Xeon).", "HSE06 single point in VASP, 4 runs (164 atoms): 1,371 to 2,022 s each on 16 vCPUs (AMD EPYC, Intel Xeon)."]}